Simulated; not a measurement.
{"formula": "Cs2RuF6", "space_group": "I4/mmm", "property": "magnetic ordering temperature, exchange couplings and magnons", "method": {"name": "r²SCAN fit to collinear orders' energies, with a classical Monte Carlo", "program": "The DFT code and UppASD 6.0.2", "known_error": "On insulators in our tests, it came within a quarter of the measured ordering temperature for 8 of 17, and was mostly too high."}, "notes": ["These values belong to the calculated collinear order, which may well not be the real one, and another order would have others.", "The couplings are from the energies of collinear orders, with the relaxed crystal held. 14 runs were made, in cells of up to 72 atoms. The k-meshes have 18 to 36 points.", "The model leaves out anisotropy, which can hold a collinear order against a small gain.", "The Curie–Weiss temperature is much rougher than an ordering temperature, and can have the wrong sign where couplings compete.", "A coupling's neighbours are the number of such pairs that an atom of its first site has, on average.", "With the same couplings, quantum spins S would have mean-field and Curie–Weiss temperatures (S + 1)/S times as large as these classical ones.", "The remaining notes are on the crystal's structure and ground state.", "r²SCAN can choose the wrong magnetic order, or give one to a crystal that really has none."], "caution": "Some of these results are doubtful; see the notes after them.", "structure": {"cell": {"a": 6.498, "c": 8.734}, "sites": [["Cs", "4d", 0, 0.5, 0.25], ["Ru", "2a", 0, 0, 0], ["F", "4e", 0, 0, 0.2166], ["F", "8h", 0.2119, 0.2119, 0]], "relaxed_in": "r²SCAN", "starting_structure": "a calculated one from the Alexandria database"}, "values": {"neel_temperature_K": null, "mean_field_temperature_K": null, "curie_weiss_temperature_K": -1.3, "model_keeps_the_order": false, "magnon_bandwidth_meV": null, "mean_spins_with_what_they_induce_μB": {"Ru": 2.0}, "chief_couplings": [{"pair": "Ru–Ru", "distance_Å": 6.33, "neighbours": 4, "spins": "half opposed", "J_meV": -0.03}, {"pair": "Ru–Ru", "distance_Å": 6.35, "neighbours": 4, "spins": "opposed", "J_meV": -0.04}, {"pair": "Ru–Ru", "distance_Å": 6.5, "neighbours": 2, "spins": "parallel", "J_meV": -0.02}, {"pair": "Ru–Ru", "distance_Å": 6.5, "neighbours": 2, "spins": "half opposed", "J_meV": -0.01}, {"pair": "Ru–Ru", "distance_Å": 9.19, "neighbours": 4, "spins": "half opposed", "J_meV": 0.0}]}, "ground_state": {"method": "r²SCAN", "program": "dft", "energy_above_hull_meV_per_atom": 0, "magnetic_order": "antiferromagnetic", "kind_of_order_is_decided_in_this_method": false}, "notes_on_the_results": {"notes": ["They are fitted to E = −Σ J e·e over pairs of unit vectors, so a positive J favours parallel spins. There are 6 couplings, out to 9.2 Å, which take in those of longer bonds. Of the couplings, 1 is too small to tell from none, and taken as none. The fit misses the energies by 0.00 meV per spin, where those energies span 0.27 meV per spin.", "All of one atom's couplings add up to: Ru +0.11 meV. In such a sum each counts as positive where it favours this order. In the model, parallel spins lie 0.22 meV per spin above this order, with the structure held.", "Cooled in UppASD, the model ends in another collinear order, 0.05 meV per spin below this order. That gain is 46.2% of the cooled state's energy. In that state the Ru–Ru pairs at 6.33 Å that are parallel in this order have a mean cosine of −1.00, and the Ru–Ru pairs at 6.50 Å that are opposed in this order have a mean cosine of +1.00.", "In a classical Monte Carlo (UppASD) the cooled state orders at 0.58 K, against 0.81 K in mean field. Since that state isn't the collinear order that was calculated, neither of its temperatures is given as a value.", "The remaining notes are on the crystal's structure and ground state.", "The crystal's relaxation began in space group Fm-3m with 9 atoms in the primitive cell, and didn't keep that symmetry.", "The magnetic order is undecided, since the lowest states are too close to rank with confidence.", "Without a U, the gap in r²SCAN of a compound with moments on an open d shell can be several times too narrow.", "The ground state leaves out spin–orbit coupling, which is strong on Ru, and can change or remove the moments, and with them the order and any gap."]}, "run_times": {"this_property": ["r²SCAN single point, 14 runs (spin-polarised): from 22 s to 2.9 min (both of those: 72 atoms, 18 k-points) on 16 vCPUs, summing to 16 min.", "UppASD, classical Heisenberg Monte Carlo temperature scan with the model's ground state (4 spins and 32 couplings per cell, supercells of some thousands of spins): 25 s on 16 vCPUs (AMD EPYC).", "Together these used 4.4 vCPU-hours."]}}